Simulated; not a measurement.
{"formula": "YGaO3", "space_group": "P6_3cm", "property": "band gap", "method": {"name": "HSE06, without phonons or spin–orbit coupling, but for the values that name the coupling", "program": "dft"}, "notes": ["HSE06's band edges were sought on its k-mesh, at points where the ground state's bands lie at or near their edges, and where its own levels pointed to a narrower gap. So a place that symmetry doesn't fix is usually taken from those bands, and is only rough.", "Coordinates of k are in the reciprocal axes of the conventional cell.", "The remaining notes are on the crystal's structure and ground state.", "A real form can lie above another if it is made at high pressure or temperature. DFT can also misrank two forms, as r²SCAN puts rutile above anatase, and hcp Co above bcc."], "caution": "The crystal's structure or ground state is in some doubt; see the notes after the results.", "structure": {"cell": {"a": 6.052, "c": 11.623}, "sites": [["Y", "2a", 0, 0, 0], ["Y", "4b", "1/3", "2/3", 0.0408], ["Ga", "6c", 0.3343, 0, 0.2743], ["O", "2a", 0, 0, 0.2957], ["O", "4b", "1/3", "2/3", 0.2566], ["O", "6c", 0.3071, 0, 0.1124], ["O", "6c", 0.3591, 0, 0.4353]], "relaxed_in": "r²SCAN", "starting_structure": "a calculated one from the Materials Project"}, "values": {"band_gap_eV": 4.74, "gap_type": "indirect, but nearly direct", "valence_top_at": "near k = (0.42, 0, 0)", "conduction_bottom_at": "Γ", "least_direct_gap_eV": 4.77, "least_direct_gap_at": "Γ", "band_gap_with_spin_orbit_eV": 4.74}, "ground_state": {"method": "r²SCAN", "program": "dft", "energy_above_hull_meV_per_atom": 38, "band_gap_eV": 3.68, "magnetic_order": "none"}, "notes_on_the_results": {"notes": ["Spin–orbit coupling doesn't change the gap in r²SCAN on this structure, and so is taken not to change HSE06's.", "The remaining notes are on the crystal's structure and ground state.", "Another structure of this formula, one built by analogy in space group Pnma, lies 7 meV per atom below the crystal."], "on_the_method": {"known_error": "In our tests on crystals other than halides to which it gave 4 to 6 eV, HSE06 missed 14 measured band gaps by 0.4 eV on average, nearly always too narrow, and 28 edges of absorption by as much, either way."}}, "run_times": {"this_property": ["HSE06 single point with band energies (30 atoms, 18 k-points, bands at 1 k-point): 41 s on 16 vCPUs (AMD EPYC).", "r²SCAN+SOC single point with band energies (30 atoms, 32 k-points, with a search for the band edges): 10 min on 16 vCPUs (AMD EPYC).", "Together these used 2.9 vCPU-hours.", "Of these, the runs added for a study of the band edges with spin–orbit coupling used 2.7 vCPU-hours."]}}